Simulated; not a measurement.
{"formula": "RbCaHgBr5", "space_group": "C2/c", "property": "electric field gradients and quadrupole couplings", "method": {"name": "r²SCAN+rVV10", "program": "dft", "known_error": "These runs use's own PAW data, which differ from the ground state's."}, "notes": ["The gradients are for atoms at rest. Vzz is the tensor's principal value of largest size. A coupling is the size of eQVzz/h, for the isotope's tabulated quadrupole moment Q (Stone, IAEA, INDC(NDS)-0833, 2021). A site's number counts its element's sites in the structure's order.", "Spin–orbit coupling is left out, which can move the gradients at and beside Hg. In our tests it moved some heavy elements' by next to nothing, and Bi's in Bi₂Se₃ by over half.", "We haven't compared a gradient at Hg with measurement, so the known error doesn't cover it.", "The remaining notes are on the crystal's structure and ground state.", "The gap of a halide in r²SCAN+rVV10 is typically 25 to 35% too narrow, by our tests."], "values": {"sites": {"Rb": {"Vzz_1e21_V_per_m2": 3.52, "asymmetry": 0.22, "isotope": "87Rb", "quadrupole_coupling_size_MHz": 11.4, "highest_NQR_line_MHz": 5.72}, "Ca": {"Vzz_1e21_V_per_m2": -2.25, "asymmetry": 0.15, "isotope": "43Ca", "quadrupole_coupling_size_MHz": 2.22, "highest_NQR_line_MHz": 0.474}, "Hg": {"Vzz_1e21_V_per_m2": -10.7, "asymmetry": 0.23, "Vzz_axis": "along c", "isotope": "201Hg", "quadrupole_coupling_size_MHz": 100, "highest_NQR_line_MHz": 50.6}, "Br1": {"Vzz_1e21_V_per_m2": 6.88, "asymmetry": 0.62, "isotope": "79Br", "quadrupole_coupling_size_MHz": 51.4, "highest_NQR_line_MHz": 27.3}, "Br2": {"Vzz_1e21_V_per_m2": 28.1, "asymmetry": 0.2, "isotope": "79Br", "quadrupole_coupling_size_MHz": 209, "highest_NQR_line_MHz": 105}, "Br3": {"Vzz_1e21_V_per_m2": 26.6, "asymmetry": 0.18, "isotope": "79Br", "quadrupole_coupling_size_MHz": 199, "highest_NQR_line_MHz": 99.9}}}, "structure": {"cell": {"a": 9.416, "b": 12.544, "c": 10.343, "beta": 111.83}, "sites": [["Rb", "4e", 0, 0.3511, 0.25], ["Ca", "4a", 0, 0, 0], ["Hg", "4e", 0, 0.6838, 0.25], ["Br", "4e", 0, 0.0821, 0.25], ["Br", "8f", 0.1244, 0.2103, 0.6009], ["Br", "8f", 0.1861, 0.4345, 0.9592]], "relaxed_in": "r²SCAN+rVV10", "starting_structure": "a calculated one from the Alexandria database"}, "ground_state": {"method": "r²SCAN+rVV10", "program": "dft", "energy_above_hull_meV_per_atom": 43, "magnetic_order": "none"}, "run_times": {"this_property": ["r²SCAN+rVV10 single point with electric field gradients (16 atoms, 84 k-points): 61 s on 4 vCPUs (Intel Xeon)."]}}